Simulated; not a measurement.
{"formula": "LaMg5In7", "space_group": "Imm2", "property": "plasma frequency and Fermi velocity", "method": {"name": "r²SCAN", "program": "The DFT code and BoltzTraP2 26.3.1", "known_error": "In our tests on 28 metals, its plasma frequencies missed the measured ones by 13% in the median and were mostly too high, most of all in the magnets Fe and FeSn, at 1.7 and 2.6 times the measured."}, "notes": ["BoltzTraP2 interpolated the bands from 2178 irreducible k-points. The sums over the Fermi surface are at 300 K, without spin–orbit coupling. The plasma frequency is Drude's, unscreened. All electrons are taken to have one mean free path λ, which isn't calculated. Correlations that make electrons heavier are left out."], "values": {"plasma_frequency_eV": 4.67, "rms_fermi_velocity_1e5_m_per_s": 7.41, "resistivity_times_mean_free_path_1e-16_ohm_m2": 17.7, "lowest_plasma_frequency_eV": 4.45, "highest_plasma_frequency_eV": 4.85, "resistivity_times_mean_free_path_along_best_axis_1e-16_ohm_m2": 16.3, "resistivity_times_mean_free_path_along_worst_axis_1e-16_ohm_m2": 18.9}, "structure": {"cell": {"a": 6.256, "b": 10.294, "c": 9.868}, "sites": [["La", "2a", 0, 0, 0], ["Mg", "2b", 0, 0.5, 0.2629], ["Mg", "8e", 0.248, 0.2521, 0.7485], ["In", "2a", 0, 0, 0.3505], ["In", "2a", 0, 0, 0.6524], ["In", "2b", 0, 0.5, 0.7301], ["In", "4d", 0, 0.3108, 0.494], ["In", "4d", 0, 0.3424, 0.0028]], "relaxed_in": "r²SCAN", "starting_structure": "a calculated one from the Alexandria database"}, "ground_state": {"method": "r²SCAN", "program": "dft", "energy_above_hull_meV_per_atom": 38, "magnetic_order": "none"}, "notes_on_the_results": {"notes": ["The plasma frequency is 4.85 eV along a, 4.70 along b and 4.45 along c, with a root mean square of 4.67. On their own k-mesh, these sums have 0.37 states per eV and atom at the Fermi level.", "The resistivity times λ is 16.3 × 10⁻¹⁶ Ω m² along a, 18.2 along b and 18.9 along c, with a harmonic mean of 17.7."]}, "run_times": {"this_property": ["r²SCAN single point with band energies, 10 runs (13 atoms, 160 k-points): from 17 s (bands at 51 k-points) to 98 s (bands at 1,089 k-points) on 16 vCPUs (AMD EPYC), summing to 9.6 min.", "BoltzTraP2, band interpolation and Boltzmann transport, 5 runs (13 atoms, 8 bands): from 7 s (51 irreducible k-points) to 32 s (2,178 irreducible k-points) on 4 vCPUs (AMD EPYC), summing to 69 s.", "Together these used 2.6 vCPU-hours."]}}